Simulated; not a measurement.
{"formula": "Co8O2(AsO6)(AsO4)2", "space_group": "C2/m", "property": "altermagnetism and spin splitting", "method": {"name": "r²SCAN+U (U = 2.3 eV on Co)", "program": "dft", "known_error": "Its classing of a given order agreed with a second analysis for all 137 antiferromagnets in our tests, so it is as sure as the calculated order and structure."}, "notes": ["These values belong to the calculated collinear order, which may well not be the real one, and another order would have others.", "The remaining notes are on the crystal's structure and ground state.", "In our tests on oxides, the gap in r²SCAN with a U missed measured ones by 0.5 eV on average, and was about as often too wide as too narrow.", "r²SCAN+U can choose the wrong magnetic order, or give one to a crystal that really has none."], "caution": "The crystal's structure or ground state is in some doubt; see the notes after the results.", "structure": {"cell": {"a": 10.475, "b": 6.066, "c": 9.877, "beta": 111.35}, "sites": [["Co", "4e", 0.25, 0.25, 0], ["Co", "4i", 0.2518, 0, 0.2666], ["Co", "8j", 0.006, 0.2616, 0.2552], ["As", "2a", 0, 0, 0], ["As", "4i", 0.1887, 0, 0.5779], ["O", "4i", 0.1086, 0, 0.8887], ["O", "4i", 0.1251, 0, 0.3901], ["O", "4i", 0.3618, 0, 0.6287], ["O", "4i", 0.3681, 0, 0.1391], ["O", "8j", 0.1128, 0.2071, 0.1198], ["O", "8j", 0.1322, 0.2306, 0.6333]], "relaxed_in": "r²SCAN+U (U = 2.3 eV on Co)", "starting_structure": "a calculated one from the Materials Project"}, "values": {"is_altermagnet": false, "largest_spin_moment_within_a_sphere_μB": 2.63, "best_other_order_less_best_altermagnet_meV_per_magnetic_atom": -9.6}, "ground_state": {"method": "r²SCAN+U", "program": "dft", "energy_above_hull_meV_per_atom": 48, "magnetic_order": "antiferromagnetic", "kind_of_order_is_decided_in_this_method": false}, "notes_on_the_results": {"notes": ["In the calculated order, spins are parallel out to 2.89 Å, and opposed in all of the Co1–Co3 pairs at 2.94 Å and in all of the Co2–Co3 pairs at 2.99 Å. An element's sites are numbered as they come in the structure. The real crystal's pattern can be another.", "It isn't an altermagnet, since a translation takes one spin's atoms to the other's, which makes the two spins' bands the same at every k-point. Of the orders that were searched, the best altermagnet lies 9.6 meV per Co higher. That compares the best order of each sort on the structure and k-points of the search's rougher runs, and so leaves out what each gains by relaxing.", "The remaining notes are on the crystal's structure and ground state.", "The magnetic order is undecided, since the lowest states are too close to rank with confidence."]}}